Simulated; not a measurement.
{"property": "core-level binding energies and their shifts (XPS)", "surface": "bare Pt(111)", "species": "CCTBA (dicobalt hexacarbonyl tert-butylacetylene), after a reaction on the surface. It is split into C12H9Co2O6 (bonded to the surface's Pt) and H (bonded to the surface's Pt). Within the adsorbate 2 Co–C and 1 C–H bonds opened.", "structure_from": "r²SCAN+rVV10 in our DFT code relaxed it, after a search with a learned potential. That search was for the whole adsorbate and met this product on the way, so other products may lie lower, and the barrier to it wasn't calculated. In that functional it lies at -6.11 eV from the clean slab and the free adsorbate.", "series": ["Core levels of the products of the adsorption of CCTBA on the close-packed faces of bare metals, changing the metal"], "slab": "The slab was cut from the bulk crystal, with 4 atomic layers. The lowest 2 are held at the bulk's places. Here its cell has 64 Pt, 12 C, 2 Co, 6 O and 10 H in all, on 1.07 nm², which makes 0.94 of the added species per nm².", "definition": "A binding energy is the energy that takes one electron out of that atom's core shell, with the other electrons relaxed and the nuclei held, as in the main line of an X-ray photoelectron spectrum (XPS). It counts from the Fermi level. For a shift from a gas, the clean face's work function is added. A shift is this line less the other, so that a positive one is a higher binding energy. Its initial-state part is the change in the depth of the shell's Kohn–Sham level without a hole, and its final-state part is the rest, which is negative where the hole is better screened. Satellites, multiplets and vibrations are left out.", "method": "Plane-wave PAW DFT in VASP 6.6.1, in r²SCAN, RPBE and PBEsol, all on that one structure, with a cutoff of 450 eV, real-space projectors, Gaussian smearing of 0.15 eV, a Γ-centred 3×3 mesh, and the Coulomb kernel cut off across the vacuum. The PAW files are Pt, C, Co, O and H. Each energy is the difference of two self-consistent total energies, with and without the hole (ΔSCF). The hole is spherical and has no spin, and the rest of the core is frozen. The runs have no spin. The electron goes to the Fermi level. Our own classical correction, for a charge and its mirror image with the calculated dipole, takes out the repulsion of the hole's periodic images. Charges are Bader's, from critic2, and count the hole's own. They're only a rough guide to a shift, since a hole makes its atom's basin swell, and the border between two atoms of one element moves easily. So a species' gain of Bader electrons overstates what the hole draws from the slab, most of all where its atom is bonded to the surface. A bond here is a distance within about 0.4 Å of the sum of two covalent radii.", "scale": "The calculation gives only differences, so each functional is made to match one measured line of each element, which no shift depends on: Co 2p3/2 at 778.06 eV from the Fermi level in CoTe₂ (as given by Shelke et al., 2025); C 1s at 290.84 eV in CH4 gas (as given by Wang and Chong, 2025); O 1s at 539.9 eV in H2O gas (as given by Ozaki et al., 2016); Pt 4f7/2 at 71.07 eV from the Fermi level in platinum (as given by NIST Technical Note 1289).", "known_errors": "Our lab check was on faces of metals, clean and with atoms or small molecules. r²SCAN missed 19 measured shifts of the substrate's own top atoms by 0.07 eV on average, or 20% of their mean size (RPBE by 0.06 eV and PBEsol by 0.06 eV), and by 0.1 at most, and had the right sign in 15 of the 15 of 0.2 eV or more. It missed 34 binding energies by 0.20 eV on average, or 0.05% (RPBE by 0.26 eV and PBEsol by 0.27 eV), and by 0.7 at most. In a change of those from one species or surface to another it missed by 0.29 eV, or 23% of the changes' mean size. That met our own marks. It had no case like this one, with such a species on this sort of substrate, so these values' errors may be larger. A transition metal's own line in a compound is less sure: r²SCAN missed 6 measured shifts of Ti, Cr, Fe and Co between gases by 0.45 eV on average, or 18% (HSE06 by 0.30 eV). The scale of Co is set in a metallic crystal, and carries over to other materials less well. On such scales r²SCAN's binding energies of gases were off from measurements by -0.1 to +0.1 eV for Sn, -1.2 to -0.3 eV for Ti, -1.1 to -0.3 eV for Cr, +0.3 to +0.4 eV for Fe and +0.2 to +0.9 eV for Co (at most 0.3%), and no other element was tested. A distance between such a line and another element's has that error too, and shifts between like compounds should be surer. On the molecules by which we chose the PAW files, r²SCAN's shifts differed on average from those of all-electron PySCF, whose whole core relaxes, by 0.04 eV for Co (5%; 2 molecules; 0.17 eV in the final-state part alone), 0.05 eV for C (1%; 10 molecules; 0.03 eV in the final-state part alone), 0.03 eV for O (2%; 8 molecules; 0.05 eV in the final-state part alone) and 0.03 eV for Pt (2%; 3 molecules; 0.05 eV in the final-state part alone). In tests on Al, Cu or Ru, a line moved by 0.02 eV on average and 0.07 at most with the holes twice as far apart, at the same coverage (6 holes, in PBEsol); by 0.01 eV on average and 0.02 at most with a finer k-mesh (6 holes, in PBEsol); by 0.04 eV on average and 0.14 at most with a cutoff of 600 eV and exact projectors (6 holes, in r²SCAN). At the top of a tall species the holes' distance moved one by 0.11 eV. No thicker slab of a metal was tested. No shift of a surface species from a free molecule was checked against measurements, and such a one also has the error of the face's vacuum level. The lines are for this coverage, and include the field of the species in the other cells. In three PBEsol tests outside metals, a quarter of the coverage moved a line by 0.14 to 0.37 eV, or 14 to 27% of the species' change to the vacuum level. A line also depends on its structure: bonds 0.02 Å shorter moved one molecule's Hf 4f by 0.22 eV.", "substrate": {"about": "Its own lines are of a hole in a supercell of 64 atoms of the bulk crystal, at the slab's calculated lattice. The scales' crystals have lattices of their own, so even a pure metal's line can differ a little from the one that sets its scale.", "binding_energy_eV": {"Pt 4f7/2": {"r²SCAN": 71.06, "RPBE": 71.06, "PBEsol": 71.06}}, "clean_face's_work_function_eV": {"r²SCAN": 5.79, "RPBE": 5.53, "PBEsol": 5.84}, "work_function_with_the_species_in_r²SCAN_eV": 5.58}, "lines": [{"line": "Co 2p3/2", "atom": "Co1", "which_is": "Co in C12H9Co2O6, bonded to 4 C", "atoms_like_it_with_itself": 2, "bond_lengths_ang": {"C": [1.73, 1.88, 1.91, 1.97]}, "height_over_the_clean_face's_outermost_heavy_atom_ang": 2.2, "binding_energy_eV": {"r²SCAN": 779.1, "RPBE": 779.14, "PBEsol": 779.15}, "shifts": [{"from": "free CCTBA's Co bonded to 5 C and Co", "eV": {"r²SCAN": -1.98, "RPBE": -2.06, "PBEsol": -1.87}, "initial-state_part_in_r²SCAN_eV": 0.24, "final-state_part_in_r²SCAN_eV": -2.22}], "in_r²SCAN": {"bader_charge_without_and_with_the_hole_e": [0.57, 0.41], "species'_gain_of_bader_electrons_with_the_hole": 0.99, "correction_for_the_hole's_images_already_included_eV": 0.0}}, {"line": "C 1s", "atom": "C2", "which_is": "C in C12H9Co2O6, bonded to 2 C, and to 2 Pt of the surface", "atoms_like_it_with_itself": 1, "bond_lengths_ang": {"C": [1.41, 1.54], "surface Pt": [2.13, 2.15]}, "height_over_the_clean_face's_outermost_heavy_atom_ang": 1.8, "binding_energy_eV": {"r²SCAN": 283.88, "RPBE": 283.94, "PBEsol": 284.12}, "shifts": [{"from": "free CCTBA's C bonded to 2 C and 2 Co", "eV": {"r²SCAN": -0.65, "RPBE": -0.76, "PBEsol": -0.61}, "initial-state_part_in_r²SCAN_eV": 1.72, "final-state_part_in_r²SCAN_eV": -2.37}], "in_r²SCAN": {"bader_charge_without_and_with_the_hole_e": [-0.12, -1.01], "species'_gain_of_bader_electrons_with_the_hole": 1.15, "correction_for_the_hole's_images_already_included_eV": 0.0}}, {"line": "O 1s", "atom": "O3", "which_is": "O in C12H9Co2O6, bonded to C", "atoms_like_it_with_itself": 4, "bond_lengths_ang": {"C": [1.17]}, "height_over_the_clean_face's_outermost_heavy_atom_ang": 2.9, "binding_energy_eV": {"r²SCAN": 531.02, "RPBE": 531.01, "PBEsol": 531.1}, "shifts": [{"from": "free CCTBA's O bonded to C", "eV": {"r²SCAN": -2.72, "RPBE": -2.77, "PBEsol": -2.61}, "initial-state_part_in_r²SCAN_eV": -0.19, "final-state_part_in_r²SCAN_eV": -2.53}], "in_r²SCAN": {"bader_charge_without_and_with_the_hole_e": [-1.12, -0.73], "species'_gain_of_bader_electrons_with_the_hole": 0.89, "range_of_the_like_atoms'_initial-state_shifts_from_this_one_eV": [-0.01, 0.14], "correction_for_the_hole's_images_already_included_eV": 0.0}}, {"line": "O 1s", "atom": "O4", "which_is": "O in C12H9Co2O6, bonded to C", "atoms_like_it_with_itself": 2, "bond_lengths_ang": {"C": [1.14]}, "height_over_the_clean_face's_outermost_heavy_atom_ang": 5.0, "doubt": "The hole draws much of an electron from the slab, although it lies over 4 Å above the surface. That state may be weak in a spectrum, whose main line would then lie higher.", "binding_energy_eV": {"r²SCAN": 532.51, "RPBE": 532.43, "PBEsol": 532.51}, "shifts": [{"from": "free CCTBA's O bonded to C", "eV": {"r²SCAN": -1.22, "RPBE": -1.35, "PBEsol": -1.19}, "initial-state_part_in_r²SCAN_eV": 0.72, "final-state_part_in_r²SCAN_eV": -1.94}], "in_r²SCAN": {"bader_charge_without_and_with_the_hole_e": [-1.11, -0.69], "species'_gain_of_bader_electrons_with_the_hole": 0.94, "correction_for_the_hole's_images_already_included_eV": -0.03}}, {"line": "C 1s", "atom": "C5", "which_is": "C in C12H9Co2O6, bonded to C and 2 Co, and to Pt of the surface", "atoms_like_it_with_itself": 1, "bond_lengths_ang": {"C": [1.41], "Co": [1.96, 1.97], "surface Pt": [2.02]}, "height_over_the_clean_face's_outermost_heavy_atom_ang": 1.9, "binding_energy_eV": {"r²SCAN": 283.31, "RPBE": 283.44, "PBEsol": 283.67}, "shifts": [{"from": "free CCTBA's C bonded to H, C and 2 Co", "eV": {"r²SCAN": -1.09, "RPBE": -1.12, "PBEsol": -0.87}, "initial-state_part_in_r²SCAN_eV": 1.6, "final-state_part_in_r²SCAN_eV": -2.69}], "in_r²SCAN": {"bader_charge_without_and_with_the_hole_e": [-0.38, -1.05], "species'_gain_of_bader_electrons_with_the_hole": 1.05, "correction_for_the_hole's_images_already_included_eV": 0.0}}, {"line": "C 1s", "atom": "C6", "which_is": "C in C12H9Co2O6, bonded to O and Co, and to Pt of the surface", "atoms_like_it_with_itself": 4, "bond_lengths_ang": {"O": [1.17], "Co": [1.88], "surface Pt": [1.99]}, "height_over_the_clean_face's_outermost_heavy_atom_ang": 2.1, "binding_energy_eV": {"r²SCAN": 285.66, "RPBE": 285.57, "PBEsol": 285.77}, "shifts": [{"from": "free CCTBA's C bonded to O and Co (the mean of 6 such atoms, at 293.23 eV in r²SCAN, which lie from 293.15 to 293.38)", "eV": {"r²SCAN": -1.78, "RPBE": -1.79, "PBEsol": -1.63}, "initial-state_part_in_r²SCAN_eV": 0.81, "final-state_part_in_r²SCAN_eV": -2.59}], "in_r²SCAN": {"bader_charge_without_and_with_the_hole_e": [0.93, 0.25], "species'_gain_of_bader_electrons_with_the_hole": 1.05, "range_of_the_like_atoms'_initial-state_shifts_from_this_one_eV": [-0.03, 0.02], "correction_for_the_hole's_images_already_included_eV": 0.0}}, {"line": "C 1s", "atom": "C7", "which_is": "C in C12H9Co2O6, bonded to O and Co", "atoms_like_it_with_itself": 2, "bond_lengths_ang": {"O": [1.14], "Co": [1.73]}, "height_over_the_clean_face's_outermost_heavy_atom_ang": 3.9, "binding_energy_eV": {"r²SCAN": 286.01, "RPBE": 285.81, "PBEsol": 286.02}, "shifts": [{"from": "free CCTBA's C bonded to O and Co (the mean of 6 such atoms, at 293.23 eV in r²SCAN, which lie from 293.15 to 293.38)", "eV": {"r²SCAN": -1.44, "RPBE": -1.55, "PBEsol": -1.38}, "initial-state_part_in_r²SCAN_eV": 0.76, "final-state_part_in_r²SCAN_eV": -2.2}], "in_r²SCAN": {"bader_charge_without_and_with_the_hole_e": [1.04, 0.4], "species'_gain_of_bader_electrons_with_the_hole": 0.97, "correction_for_the_hole's_images_already_included_eV": -0.01}}, {"line": "C 1s", "atom": "C8", "which_is": "C in C12H9Co2O6, bonded to 3 H and C", "atoms_like_it_with_itself": 3, "bond_lengths_ang": {"H": [1.09, 1.09, 1.09], "C": [1.54]}, "height_over_the_clean_face's_outermost_heavy_atom_ang": 4.2, "doubt": "The hole draws much of an electron from the slab, although it lies over 4 Å above the surface. That state may be weak in a spectrum, whose main line would then lie higher.", "binding_energy_eV": {"r²SCAN": 283.67, "RPBE": 283.75, "PBEsol": 283.68}, "shifts": [{"from": "free CCTBA's C bonded to 3 H and C", "eV": {"r²SCAN": -1.02, "RPBE": -1.11, "PBEsol": -0.97}, "initial-state_part_in_r²SCAN_eV": 0.53, "final-state_part_in_r²SCAN_eV": -1.55}], "in_r²SCAN": {"bader_charge_without_and_with_the_hole_e": [-0.03, -1.1], "species'_gain_of_bader_electrons_with_the_hole": 0.78, "range_of_the_like_atoms'_initial-state_shifts_from_this_one_eV": [-0.04, 0.13], "correction_for_the_hole's_images_already_included_eV": -0.09}}, {"line": "C 1s", "atom": "C9", "which_is": "C in C12H9Co2O6, bonded to 4 C", "atoms_like_it_with_itself": 1, "bond_lengths_ang": {"C": [1.52, 1.54, 1.54, 1.54]}, "height_over_the_clean_face's_outermost_heavy_atom_ang": 3.1, "binding_energy_eV": {"r²SCAN": 284.3, "RPBE": 284.36, "PBEsol": 284.42}, "shifts": [{"from": "free CCTBA's C bonded to 4 C", "eV": {"r²SCAN": -1.11, "RPBE": -1.2, "PBEsol": -1.05}, "initial-state_part_in_r²SCAN_eV": 0.68, "final-state_part_in_r²SCAN_eV": -1.79}], "in_r²SCAN": {"bader_charge_without_and_with_the_hole_e": [0.1, -0.97], "species'_gain_of_bader_electrons_with_the_hole": 0.79, "correction_for_the_hole's_images_already_included_eV": -0.04}}, {"line": "Pt 4f7/2", "atom": "Pt10", "which_is": "surface Pt bonded to H and 9 Pt, and to C of the species", "atoms_like_it_with_itself": 1, "bond_lengths_ang": {"H": [1.92], "Pt": "2.71 to 2.97", "species C": [2.15]}, "height_over_the_clean_face's_outermost_heavy_atom_ang": 0.2, "binding_energy_eV": {"r²SCAN": 71.35, "RPBE": 71.3, "PBEsol": 71.28}, "shifts": [{"from": "the substrate's own line", "eV": {"r²SCAN": 0.29, "RPBE": 0.24, "PBEsol": 0.22}, "initial-state_part_in_r²SCAN_eV": -0.07, "final-state_part_in_r²SCAN_eV": 0.36}], "in_r²SCAN": {"bader_charge_without_and_with_the_hole_e": [0.09, 0.15], "correction_for_the_hole's_images_already_included_eV": 0.0}}, {"line": "Pt 4f7/2", "atom": "Pt11", "which_is": "surface Pt bonded to H and 9 Pt", "atoms_like_it_with_itself": 2, "bond_lengths_ang": {"H": [1.8], "Pt": "2.71 to 2.88"}, "height_over_the_clean_face's_outermost_heavy_atom_ang": 0.1, "binding_energy_eV": {"r²SCAN": 70.92, "RPBE": 70.89, "PBEsol": 70.88}, "shifts": [{"from": "the substrate's own line", "eV": {"r²SCAN": -0.15, "RPBE": -0.17, "PBEsol": -0.19}, "initial-state_part_in_r²SCAN_eV": -0.35, "final-state_part_in_r²SCAN_eV": 0.2}], "in_r²SCAN": {"bader_charge_without_and_with_the_hole_e": [-0.02, 0.04], "correction_for_the_hole's_images_already_included_eV": 0.0}}, {"line": "Pt 4f7/2", "atom": "Pt12", "which_is": "surface Pt bonded to 9 Pt, and to C of the species", "atoms_like_it_with_itself": 6, "bond_lengths_ang": {"Pt": "2.70 to 2.93", "species C": [2.0]}, "height_over_the_clean_face's_outermost_heavy_atom_ang": 0.2, "binding_energy_eV": {"r²SCAN": 71.57, "RPBE": 71.51, "PBEsol": 71.49}, "shifts": [{"from": "the substrate's own line", "eV": {"r²SCAN": 0.5, "RPBE": 0.45, "PBEsol": 0.43}, "initial-state_part_in_r²SCAN_eV": 0.14, "final-state_part_in_r²SCAN_eV": 0.36}], "in_r²SCAN": {"bader_charge_without_and_with_the_hole_e": [0.0, 0.06], "range_of_the_like_atoms'_initial-state_shifts_from_this_one_eV": [-0.22, 0.09], "correction_for_the_hole's_images_already_included_eV": 0.0}}], "agreement_of_the_functionals": {"shifts_whose_sign_they_agree_on": 12, "shifts_whose_sign_they_disagree_on": 0, "their_mean_span": "0.14 eV, or 12% of the shifts' mean size"}, "clean_face's_top_atoms'_binding_energies_in_r²SCAN_eV": ["Pt bonded to 9 Pt, 0.0 Å deep: 70.72", "Pt bonded to 12 Pt, 2.3 Å deep: 71.01"], "structure": {"about": "In Å, with z along the outward normal. The atoms with lines are numbered, and the rest of the species and the slab's nearest atoms follow.", "cell_ang": [[11.102, 0.0, 0.0], [-5.551, 9.615, 0.0], [0.0, 0.0, 22.0]], "atoms": ["Co1 0.00 0.00 0.00", "C2 -1.77 -2.57 -0.35", "O3 1.61 -5.02 0.67", "O4 1.66 -2.42 2.82", "C5 -0.55 -1.86 -0.32", "C6 -1.44 1.21 -0.07", "C7 1.49 -2.32 1.70", "C8 -1.55 -3.47 1.97", "C9 -2.55 -2.97 0.92", "Pt10 -2.76 -1.55 -1.96", "Pt11 -4.15 0.96 -2.14", "Pt12 2.92 -1.45 -2.02", "C -3.57 -4.08 0.70", "C -3.28 -1.73 1.46", "Co 1.35 -2.24 -0.02", "C 3.18 -1.64 -0.05", "O 4.07 -1.41 0.67", "C 1.52 -4.12 -0.07", "C -0.11 0.03 1.72", "O -0.21 0.11 2.86", "C 1.45 1.24 0.01", "O 2.12 1.86 0.74", "O -2.12 1.83 0.66", "H -4.12 -4.26 1.63", "H -3.11 -5.01 0.38", "H -4.34 -3.77 -0.04", "H -4.12 -1.46 0.82", "H -3.68 -1.97 2.45", "H -2.62 -0.87 1.56", "H -0.92 -4.27 1.58", "H -0.92 -2.66 2.34", "H -2.10 -3.86 2.83", "H -4.23 -0.58 -1.21", "Pt 1.43 -3.97 -2.05", "Pt -1.41 0.99 -2.05", "Pt 1.50 1.00 -1.99", "Pt 0.05 -1.47 -2.21", "Pt -1.42 -3.91 -1.97", "Pt -4.17 -3.93 -2.23", "Pt 5.61 -1.49 -2.17", "Pt -6.86 0.98 -2.22", "Pt -5.54 3.32 -2.19", "Pt -2.75 3.33 -2.23", "Pt 4.22 -3.90 -2.23", "Pt -4.07 -0.69 -4.42", "Pt -5.49 1.74 -4.50", "Pt -2.71 1.71 -4.45", "Pt 4.19 -0.68 -4.44", "Pt -2.70 -3.05 -4.44", "Pt 2.80 -3.05 -4.43", "Pt -2.72 -6.26 -2.20", "Pt 1.44 -0.66 -4.41", "Pt -1.33 -0.66 -4.41", "Pt -5.52 -6.26 -2.23"]}, "run_times": ["the ground state of a slab in VASP, in PBEsol and then RPBE and then r²SCAN (94 atoms): 3,367 s on 16 vCPUs (Intel Xeon).", "a core hole of a slab in VASP, in PBEsol and then RPBE and then r²SCAN, 12 runs (94 atoms): 2,031 to 3,172 s each on 16 vCPUs (AMD EPYC, Intel Xeon)."]}